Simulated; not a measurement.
{"material": "amorphous MgSrO₂ on monolayer WSe₂", "family": "amorphous insulators on monolayer channels", "design": {"channel": "WSe2", "host": "Sr", "guest": "Mg", "share": 0.5, "nitrogen": 0}, "what": "one periodic stack of amorphous MgSrO₂ and monolayer WSe₂, with two interfaces", "formula": "Mg34Sr34W12H8O72Se24", "method": "A stack is periodic, with one perfect trigonal prismatic sheet of 12 formula units between the two faces of a film of the insulator. The film was melted and quenched alone by the learned potential PET-MAD, with every mass set to 25 u, and four hydrogens on each face, which extra anions balance (two H₂O in an oxide). Restraints kept it within 21 Å, the anions apart, and each hydrogen on an anion near its face. That potential, with D3's dispersion, laid the sheet on the film and set the stack's height. Then r²SCAN+rVV10 relaxed its atoms for up to about eight steps at Γ, and r²SCAN at one other k-point lined up the sheet and the film's middle by the potentials at their atoms. The insulator's edges are medians over 6 cells of the glass alone, which PET-MAD quenched and r²SCAN relaxed. They are from PBE0 with 1/ε∞ of exact exchange, in one snapshot of PET-MAD's zero-point and 300 K vibrations. The sheet is cut from the 2H crystal, as r²SCAN+rVV10 relaxes that. Its edges are the free sheet's in HSE06, each moved as spin–orbit coupling moves r²SCAN's. The code is our DFT code, but for the crystal, the spin–orbit shifts and the glass's ε∞, which are VASP's.", "check_against_measurements": {"summary": "This method failed its check, against 20 barriers for holes by photoemission on MoS₂ and WS₂ of one or more layers. A change of insulator was 1.31 eV off (root mean square), where 0.5 was allowed and predicting no change gives 1.28. The values were 1.0 eV off, and the worst, one each of TiO₂ and ZnO, 2.5 eV. Three changes of channel on silica were 0.95 eV off, against 0.57. Six conduction edges by internal photoemission were from 0.4 eV too low to 1.4 eV too high. These figures are from before hydrogen was tethered to the anions in the melt. The channel's gap, which the barrier for electrons subtracts, is unchecked, as are the density, the permittivity and the bonds.", "properties": {}}, "caveats": ["The barriers rest on the dipoles of the film's faces, which the potential and the assumed amount of hydrogen set, and the standard errors leave that out. The potential feels no long-range field, and nothing keeps a film unpolarised. So a stack's barriers are for the film's middle, between faces whose own can differ by 2 eV. An insulator that is grown on a sheet may meet it quite differently, and its screening of the sheet's gap isn't included.", "A stack has a gap if r²SCAN gives it over 0.3 eV at its one k-point. The others are averaged in, and the mean is unsound if they are the majority.", "By our own rule, a cell is partly crystallised if its cations' strongest Bragg peak is over half a perfect crystal's. Glassy ones have 0.15 to 0.4 of it, and some lie between.", "The hybrid's gaps of these glasses can miss those of real films by about 2 eV either way. Silica's is 9.9 eV against a measured 8.9 (Afanas'ev and Stesmans, 2000).", "The quick quench leaves defects in some films, such as molecules of water, or silicon with under four anions."], "this_stack": {"electron_barrier_ev": 2.599, "hole_barrier_ev": 0.559, "r2scan_gap_at_one_k_point_ev": 0.763}, "mean_of_all_stacks": {"electron_barrier_ev": 2.59, "hole_barrier_ev": 0.567, "percent_with_a_gap": 87.5}, "partly_crystallised": false, "strongest_bragg_peak_of_the_cations": 0.2, "closest_pair_across_without_hydrogen": {"atoms": "Se–O", "angstrom": 2.68}, "hydrogens_on_no_anion": 0, "oxygens_with_two_or_more_hydrogens": 0, "quench_ps": 15.3, "structure_from_learned_potential": {"lattice_angstrom": [[11.424, 0.0, 0.0], [-5.712, 9.894, 0.0], [0.0, 0.0, 27.093]], "sites_fractional": [["W", 0.1384, 0.6634, 0.0638], ["Se", 0.8028, 0.3286, 0.0029], ["Se", 0.8039, 0.3316, 0.1252], ["W", 0.3044, 0.9979, 0.064], ["Se", 0.9729, 0.6647, 0.0023], ["Se", 0.9708, 0.6632, 0.1243], ["W", 0.1364, 0.1619, 0.0628], ["Se", 0.8054, 0.8315, 0.0017], ["Se", 0.8037, 0.8283, 0.1243], ["W", 0.3019, 0.4947, 0.0626], ["Se", 0.9688, 0.164, 0.0036], ["Se", 0.9723, 0.1649, 0.1244], ["W", 0.4724, 0.8311, 0.0638], ["Se", 0.1364, 0.4968, 0.0019], ["Se", 0.1392, 0.4974, 0.1253], ["W", 0.4695, 0.3294, 0.0623], ["Se", 0.1382, 0.9958, 0.0016], ["Se", 0.1368, 0.9971, 0.1249], ["W", 0.6384, 0.6634, 0.0624], ["Se", 0.3011, 0.3274, 0.0015], ["Se", 0.3023, 0.3285, 0.1233], ["W", 0.8033, 0.9962, 0.0638], ["Se", 0.4702, 0.6638, 0.0017], ["Se", 0.4704, 0.6604, 0.1236], ["W", 0.6367, 0.1624, 0.0641], ["Se", 0.3059, 0.8323, 0.0036], ["Se", 0.3052, 0.8302, 0.125], ["W", 0.8046, 0.4973, 0.0629], ["Se", 0.4708, 0.1618, 0.0019], ["Se", 0.4705, 0.1661, 0.1247], ["W", 0.9714, 0.831, 0.0632], ["Se", 0.6379, 0.4964, 0.0011], ["Se", 0.6366, 0.4963, 0.123], ["W", 0.9713, 0.3323, 0.0642], ["Se", 0.6378, 0.9971, 0.0023], ["Se", 0.6382, 0.9964, 0.1255], ["Mg", 0.6072, 0.6595, 0.4195], ["O", 0.0924, 0.3862, 0.5684], ["O", 0.5937, 0.6438, 0.4941], ["O", 0.4282, 0.5263, 0.3859], ["O", 0.6956, 0.2055, 0.729], ["Mg", 0.338, 0.6545, 0.7416], ["Sr", 0.1118, 0.5864, 0.8285], ["Mg", 0.2025, 0.2464, 0.8896], ["Sr", 0.0996, 0.6845, 0.4191], ["O", 0.7874, 0.5631, 0.2397], ["Sr", 0.5105, 0.5484, 0.6819], ["O", 0.4066, 0.0914, 0.7735], ["O", 0.4374, 0.1884, 0.5726], ["O", 0.8341, 0.0018, 0.7606], ["Mg", 0.5863, 0.9231, 0.3656], ["Sr", 0.4143, 0.2182, 0.4822], ["O", 0.0965, 0.196, 0.3264], ["Sr", 0.6646, 0.8928, 0.4981], ["O", 0.1623, 0.1956, 0.7675], ["O", 0.1641, 0.3926, 0.8605], ["Mg", 0.5943, 0.1226, 0.552], ["Sr", 0.762, 0.3467, 0.8031], ["Sr", 0.2988, 0.9079, 0.3136], ["O", 0.1967, 0.3717, 0.6584], ["Sr", 0.3903, 0.7206, 0.2426], ["O", 0.0857, 0.912, 0.7249], ["O", 0.9548, 0.4316, 0.6496], ["O", 0.982, 0.9676, 0.4789], ["O", 0.2676, 0.3177, 0.5026], ["O", 0.2623, 0.9465, 0.4729], ["O", 0.1735, 0.6697, 0.7218], ["Sr", 0.279, 0.2649, 0.5941], ["Mg", 0.599, 0.3844, 0.5823], ["Mg", 0.6104, 0.5492, 0.2443], ["Mg", 0.2755, 0.0481, 0.7187], ["Mg", 0.5505, 0.1779, 0.3695], ["Mg", 0.7593, 0.6027, 0.7639], ["O", 0.3219, 0.475, 0.7564], ["O", 0.3103, 0.7022, 0.4489], ["O", 0.8595, 0.1426, 0.6649], ["O", 0.3724, 0.2352, 0.6878], ["Mg", 0.4066, 0.9062, 0.4588], ["O", 0.3164, 0.4962, 0.2656], ["Mg", 0.563, 0.2829, 0.7175], ["Sr", 0.8988, 0.6781, 0.8813], ["O", 0.4175, 0.7624, 0.8028], ["O", 0.9846, 0.3528, 0.7684], ["O", 0.1827, 0.7206, 0.2563], ["Mg", 0.9326, 0.768, 0.3555], ["Sr", 0.905, 0.2552, 0.3497], ["O", 0.4571, 0.426, 0.2047], ["Mg", 0.199, 0.7863, 0.6573], ["O", 0.9992, 0.1154, 0.8901], ["O", 0.5301, 0.4347, 0.3063], ["O", 0.9865, 0.6411, 0.3347], ["O", 0.7466, 0.0166, 0.3226], ["O", 0.9072, 0.4786, 0.8717], ["Sr", 0.0149, 0.7804, 0.2442], ["Sr", 0.017, 0.1839, 0.5132], ["Sr", 0.7513, 0.5426, 0.4768], ["O", 0.7755, 0.7135, 0.8216], ["Sr", 0.1857, 0.3392, 0.4148], ["Mg", 0.4678, 0.1333, 0.6357], ["O", 0.4847, 0.9326, 0.5259], ["Mg", 0.0051, 0.4864, 0.7189], ["O", 0.9987, 0.083, 0.5973], ["Mg", 0.7572, 0.2479, 0.6596], ["Sr", 0.0241, 0.9883, 0.8096], ["Mg", 0.1579, 0.5049, 0.6268], ["O", 0.7773, 0.6642, 0.3985], ["Mg", 0.0661, 0.7529, 0.7553], ["O", 0.1008, 0.9149, 0.3793], ["O", 0.7584, 0.5794, 0.5714], ["O", 0.3943, 0.1532, 0.3348], ["O", 0.485, 0.0334, 0.2428], ["Mg", 0.1505, 0.3748, 0.2939], ["O", 0.2599, 0.6888, 0.6082], ["O", 0.5418, 0.0348, 0.4111], ["O", 0.0917, 0.7897, 0.8262], ["O", 0.6201, 0.0881, 0.6206], ["Sr", 0.738, 0.2164, 0.4555], ["Sr", 0.4039, 0.2168, 0.2515], ["Sr", 0.8851, 0.9745, 0.3958], ["O", 0.2692, 0.7182, 0.8958], ["O", 0.4953, 0.7522, 0.6994], ["Sr", 0.5086, 0.9716, 0.7396], ["O", 0.5893, 0.3364, 0.4131], ["Mg", 0.4432, 0.3375, 0.3716], ["O", 0.7063, 0.8431, 0.5855], ["O", 0.4056, 0.4033, 0.8887], ["Mg", 0.0764, 0.5608, 0.2989], ["Sr", 0.8516, 0.5948, 0.6539], ["O", 0.2666, 0.1904, 0.4102], ["Sr", 0.6502, 0.7912, 0.7743], ["Mg", 0.7438, 0.8726, 0.283], ["O", 0.2439, 0.1106, 0.8657], ["Sr", 0.9088, 0.434, 0.5559], ["Sr", 0.91, 0.9389, 0.6852], ["O", 0.6075, 0.4196, 0.7661], ["O", 0.152, 0.4975, 0.3569], ["O", 0.4181, 0.7841, 0.3341], ["Sr", 0.9414, 0.8612, 0.5596], ["O", 0.9075, 0.5697, 0.7485], ["Sr", 0.3914, 0.283, 0.8067], ["Sr", 0.3159, 0.952, 0.8523], ["O", 0.6709, 0.3145, 0.5222], ["Mg", 0.2019, 0.0954, 0.3454], ["Mg", 0.8552, 0.1703, 0.738], ["Sr", 0.3429, 0.5411, 0.5203], ["Sr", 0.746, 0.1658, 0.2532], ["Mg", 0.0168, 0.049, 0.2769], ["Mg", 0.0228, 0.2532, 0.6282], ["O", 0.9835, 0.3704, 0.2725], ["Mg", 0.1433, 0.3455, 0.7903], ["O", 0.1738, 0.0264, 0.2684], ["O", 0.7062, 0.2553, 0.3279], ["Mg", 0.1465, 0.0014, 0.4431], ["Mg", 0.3353, 0.6406, 0.3832], ["O", 0.595, 0.7021, 0.2667], ["Mg", 0.6344, 0.6479, 0.5652], ["O", 0.7424, 0.6948, 0.7051], ["O", 0.0575, 0.7802, 0.6129], ["Mg", 0.4633, 0.5621, 0.3135], ["O", 0.4793, 0.4914, 0.5932], ["Mg", 0.2535, 0.3063, 0.7121], ["Sr", 0.7451, 0.4779, 0.3358], ["Sr", 0.9261, 0.2862, 0.8973], ["O", 0.6513, 0.8443, 0.4129], ["O", 0.3558, 0.9652, 0.672], ["O", 0.9, 0.8659, 0.3047], ["Sr", 0.1976, 0.7844, 0.5403], ["O", 0.9358, 0.2055, 0.4319], ["Mg", 0.7858, 0.0463, 0.5994], ["O", 0.9864, 0.6018, 0.4933], ["O", 0.6435, 0.3384, 0.649], ["Sr", 0.3892, 0.6033, 0.8687], ["Sr", 0.4911, 0.8421, 0.6199], ["O", 0.71, 0.1529, 0.8553], ["O", 0.7811, 0.1332, 0.5349], ["O", 0.8616, 0.0212, 0.2325], ["H", 0.4477, 0.0013, 0.2104], ["H", 0.3918, 0.4456, 0.2223], ["H", 0.7987, 0.504, 0.2175], ["H", 0.8683, 0.006, 0.198], ["H", 0.4652, 0.3897, 0.9098], ["H", 0.969, 0.0435, 0.9138], ["H", 0.2261, 0.6967, 0.9274], ["H", 0.6885, 0.0606, 0.8515]]}, "structure_after_r2scan": {"lattice_angstrom": [[11.424, 0.0, 0.0], [-5.712, 9.894, 0.0], [0.0, 0.0, 27.093]], "sites_fractional": [["W", 0.1113, 0.6498, 0.0623], ["Se", 0.7742, 0.314, 0.0004], ["Se", 0.7748, 0.3163, 0.1241], ["W", 0.2744, 0.9825, 0.0625], ["Se", 0.9443, 0.65, 0.0009], ["Se", 0.9429, 0.6486, 0.1232], ["W", 0.1082, 0.148, 0.0618], ["Se", 0.7757, 0.8159, 0.0004], ["Se", 0.7748, 0.8137, 0.1239], ["W", 0.2736, 0.4801, 0.0621], ["Se", 0.9398, 0.1489, 0.0019], ["Se", 0.9431, 0.151, 0.1234], ["W", 0.4423, 0.8157, 0.0623], ["Se", 0.1088, 0.4826, 0.0003], ["Se", 0.1098, 0.4832, 0.1247], ["W", 0.4414, 0.3162, 0.0612], ["Se", 0.1091, 0.9819, 0.9999], ["Se", 0.108, 0.9826, 0.1244], ["W", 0.6091, 0.6474, 0.0618], ["Se", 0.2726, 0.3138, 1.0], ["Se", 0.2751, 0.3143, 0.1236], ["W", 0.7738, 0.9812, 0.0626], ["Se", 0.4416, 0.6481, 0.0006], ["Se", 0.4418, 0.6462, 0.1235], ["W", 0.6083, 0.148, 0.0625], ["Se", 0.2771, 0.8185, 0.001], ["Se", 0.2761, 0.8163, 0.1245], ["W", 0.7754, 0.4818, 0.0613], ["Se", 0.4415, 0.1476, 0.0002], ["Se", 0.4417, 0.151, 0.1235], ["W", 0.9428, 0.8167, 0.0622], ["Se", 0.6095, 0.4825, 0.9993], ["Se", 0.609, 0.4806, 0.1226], ["W", 0.9424, 0.318, 0.0627], ["Se", 0.6081, 0.9816, 0.0005], ["Se", 0.6087, 0.9817, 0.1245], ["Mg", 0.6156, 0.6654, 0.4193], ["O", 0.1066, 0.3908, 0.5713], ["O", 0.6011, 0.6526, 0.4937], ["O", 0.4356, 0.5325, 0.3852], ["O", 0.7011, 0.2155, 0.7293], ["Mg", 0.3456, 0.6668, 0.7422], ["Sr", 0.1148, 0.5799, 0.8317], ["Mg", 0.2104, 0.2467, 0.8901], ["Sr", 0.1011, 0.6734, 0.4158], ["O", 0.7859, 0.566, 0.2353], ["Sr", 0.5186, 0.5663, 0.679], ["O", 0.3897, 0.0658, 0.7791], ["O", 0.4451, 0.2017, 0.5744], ["O", 0.8518, 0.0127, 0.7617], ["Mg", 0.5934, 0.9293, 0.3663], ["Sr", 0.4199, 0.2236, 0.4833], ["O", 0.1029, 0.2003, 0.3258], ["Sr", 0.6747, 0.902, 0.4972], ["O", 0.1825, 0.2026, 0.7716], ["O", 0.1657, 0.3862, 0.8621], ["Mg", 0.6024, 0.1309, 0.5526], ["Sr", 0.768, 0.3499, 0.8044], ["Sr", 0.3006, 0.9097, 0.314], ["O", 0.2105, 0.379, 0.6627], ["Sr", 0.4014, 0.7312, 0.2441], ["O", 0.0891, 0.9135, 0.7271], ["O", 0.9654, 0.4356, 0.651], ["O", 0.9894, 0.9746, 0.4786], ["O", 0.2761, 0.3266, 0.5025], ["O", 0.2707, 0.9566, 0.4768], ["O", 0.1792, 0.6733, 0.7211], ["Sr", 0.2863, 0.2764, 0.5938], ["Mg", 0.6089, 0.3946, 0.5819], ["Mg", 0.6082, 0.5481, 0.2421], ["Mg", 0.2806, 0.0479, 0.7202], ["Mg", 0.5573, 0.1817, 0.3695], ["Mg", 0.764, 0.607, 0.7645], ["O", 0.3282, 0.4892, 0.7627], ["O", 0.3155, 0.71, 0.448], ["O", 0.8657, 0.1485, 0.6658], ["O", 0.3891, 0.2405, 0.6916], ["Mg", 0.4124, 0.914, 0.4598], ["O", 0.323, 0.504, 0.2651], ["Mg", 0.5849, 0.3097, 0.7147], ["Sr", 0.9005, 0.6757, 0.8798], ["O", 0.4322, 0.7799, 0.8019], ["O", 0.9895, 0.3549, 0.7707], ["O", 0.1898, 0.7246, 0.2537], ["Mg", 0.9405, 0.7734, 0.3564], ["Sr", 0.915, 0.2659, 0.3498], ["O", 0.4509, 0.4254, 0.2022], ["Mg", 0.2072, 0.7914, 0.6562], ["O", 0.0102, 0.1118, 0.8957], ["O", 0.5309, 0.4342, 0.3043], ["O", 0.9894, 0.6462, 0.3296], ["O", 0.7532, 0.0235, 0.3225], ["O", 0.9115, 0.4742, 0.8753], ["Sr", 0.0157, 0.7789, 0.2467], ["Sr", 0.0261, 0.1915, 0.5138], ["Sr", 0.7579, 0.546, 0.4774], ["O", 0.7814, 0.7207, 0.8215], ["Sr", 0.1952, 0.3468, 0.416], ["Mg", 0.4714, 0.1406, 0.637], ["O", 0.4963, 0.9409, 0.526], ["Mg", 0.0112, 0.4895, 0.7204], ["O", 0.0087, 0.091, 0.5987], ["Mg", 0.7654, 0.2559, 0.6597], ["Sr", 0.0339, 0.9884, 0.8097], ["Mg", 0.1694, 0.5126, 0.6291], ["O", 0.7851, 0.6666, 0.3987], ["Mg", 0.0744, 0.7541, 0.7567], ["O", 0.1143, 0.9147, 0.379], ["O", 0.7693, 0.591, 0.5703], ["O", 0.3995, 0.1539, 0.3347], ["O", 0.4914, 0.0388, 0.2407], ["Mg", 0.1578, 0.3779, 0.2928], ["O", 0.2691, 0.6947, 0.6075], ["O", 0.5505, 0.0408, 0.412], ["O", 0.0947, 0.7823, 0.8286], ["O", 0.6259, 0.0992, 0.6214], ["Sr", 0.7465, 0.2265, 0.4556], ["Sr", 0.4079, 0.217, 0.252], ["Sr", 0.8945, 0.985, 0.3957], ["O", 0.2867, 0.7037, 0.8964], ["O", 0.5026, 0.7621, 0.6992], ["Sr", 0.514, 0.9798, 0.7398], ["O", 0.5953, 0.3412, 0.4123], ["Mg", 0.447, 0.3395, 0.3714], ["O", 0.7155, 0.8528, 0.5852], ["O", 0.4109, 0.399, 0.8915], ["Mg", 0.0823, 0.5638, 0.2958], ["Sr", 0.8631, 0.6034, 0.653], ["O", 0.2709, 0.194, 0.4099], ["Sr", 0.6622, 0.805, 0.7736], ["Mg", 0.7495, 0.8753, 0.2847], ["O", 0.2491, 0.1024, 0.8732], ["Sr", 0.9146, 0.4282, 0.5567], ["Sr", 0.9196, 0.9448, 0.6853], ["O", 0.6139, 0.4221, 0.7708], ["O", 0.1564, 0.5052, 0.3567], ["O", 0.426, 0.7912, 0.3335], ["Sr", 0.9533, 0.8718, 0.5601], ["O", 0.9121, 0.5713, 0.7506], ["Sr", 0.4008, 0.2649, 0.8107], ["Sr", 0.3213, 0.9369, 0.8546], ["O", 0.6764, 0.3209, 0.5222], ["Mg", 0.2073, 0.098, 0.3457], ["Mg", 0.8609, 0.1756, 0.7383], ["Sr", 0.3524, 0.5506, 0.5219], ["Sr", 0.7499, 0.1669, 0.255], ["Mg", 0.0226, 0.0534, 0.2762], ["Mg", 0.0336, 0.2606, 0.6316], ["O", 0.9913, 0.373, 0.2703], ["Mg", 0.1486, 0.3452, 0.7916], ["O", 0.1782, 0.0283, 0.2668], ["O", 0.7145, 0.2629, 0.3278], ["Mg", 0.1535, 0.0029, 0.4431], ["Mg", 0.3442, 0.6481, 0.383], ["O", 0.6024, 0.7053, 0.2656], ["Mg", 0.6447, 0.6585, 0.5642], ["O", 0.7486, 0.7, 0.7056], ["O", 0.0664, 0.7857, 0.6121], ["Mg", 0.4697, 0.5656, 0.3131], ["O", 0.4873, 0.504, 0.5925], ["Mg", 0.2742, 0.3172, 0.7163], ["Sr", 0.7465, 0.4834, 0.3364], ["Sr", 0.9263, 0.2724, 0.8934], ["O", 0.6619, 0.8505, 0.4119], ["O", 0.3615, 0.9693, 0.6725], ["O", 0.9078, 0.8732, 0.3066], ["Sr", 0.1972, 0.7774, 0.5381], ["O", 0.9438, 0.2121, 0.4316], ["Mg", 0.797, 0.055, 0.5997], ["O", 0.9897, 0.5883, 0.4905], ["O", 0.6621, 0.3581, 0.6481], ["Sr", 0.4002, 0.5917, 0.8565], ["Sr", 0.4991, 0.8546, 0.6189], ["O", 0.7051, 0.148, 0.8553], ["O", 0.794, 0.147, 0.5362], ["O", 0.8648, 0.0201, 0.232], ["H", 0.4461, 0.0025, 0.2097], ["H", 0.3875, 0.4467, 0.2209], ["H", 0.8019, 0.5005, 0.2191], ["H", 0.8679, 0.9966, 0.1983], ["H", 0.4697, 0.3797, 0.9108], ["H", 0.0076, 0.0373, 0.9132], ["H", 0.2339, 0.6617, 0.9255], ["H", 0.6698, 0.0526, 0.8509]]}, "definitions": "The barrier for holes is the channel's valence edge less the insulator's, and that for electrons is the insulator's conduction edge less the channel's. By our own rule, the glass's valence edge passes over one filled level for every 20 anions, which in oxides usually puts it 0.2 to 0.7 eV under the highest, and with nitrogen can put it further. Its conduction edge passes over up to as many empty levels that are spread over fewer than ten atoms.", "run_times": ["r²SCAN and HSE06 on the channel in our DFT code, 2 runs (3 to 12 atoms): 24 to 45 s each on 16 vCPUs (AMD EPYC, Intel Xeon).", "melt, quench and vibrations of the glass with PET-MAD, 6 runs (116 atoms): 2,060 to 2,735 s each on 4 vCPUs (AMD EPYC).", "r²SCAN relaxation of the glass in our DFT code, 6 runs (116 atoms): 131 to 851 s each on 16 vCPUs (AMD EPYC).", "levels of the glass in our DFT code, once with HSE06 and twice with dielectric-dependent PBE0, 6 runs (116 atoms): 345 to 571 s each on 16 vCPUs (AMD EPYC, Intel Xeon).", "melt and quench of the film with PET-MAD, 16 runs (148 atoms): 2,002 to 3,001 s each on 4 vCPUs (AMD EPYC).", "relaxation of the sheet on the film with PET-MAD and D3, 16 runs (184 atoms): 338 to 1,171 s each on 4 vCPUs (AMD EPYC, Intel Xeon).", "r²SCAN+rVV10 relaxation of the stack in our DFT code, 16 runs (184 atoms): 111 to 440 s each on 16 vCPUs (AMD EPYC, Intel Xeon)."]}